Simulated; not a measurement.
{"film": "amorphous Ga₂O₃", "defect": "one added H", "series": "Added H atoms in amorphous Ga₂O₃, from site to site", "method": "Plane-wave PAW DFT in our DFT code, at the one k-point (¼, ¼, ¼) and at the film's own fixed lattice. r²SCAN found the structures, with the middle of a smooth cutoff at 330 eV in the searches and then at 540 eV. HSE06, DD-PBE0 and HISS are single points at those structures, at 510 eV. DD-PBE0 has 1/ε∞ = 0.307 of exact exchange, by the film's calculated ε∞, and HISS is a double range-separated hybrid. An even number of electrons was relaxed without spin, and then tested for a lower magnetic state in r²SCAN, but in the hybrids only at saddles with a narrow gap. \"HSE06, relaxed\" is no single point, but has each structure converged again in HSE06. At each charge DFT relaxed starting structures about the site, and for a full shell that stayed there a learned potential proposed more. The lowest form at the site was taken, which needn't be the lowest in the cell. Where hops were searched, it then settled, step by step, into any lower minimum that it reaches with its electrons kept, either over less than 0.2 eV or, if that minimum is no hop away, by a way no higher than its lowest hop. Values are for the settled form unless they say otherwise. H was searched throughout one sphere, of radius 3.5 Å about an O, so its forms lie at different places. At +1 it's a hydroxyl. At −1 it was searched as H⁻ on metal, and separately as a hydroxyl beside two electrons that metals trap within 4.2 Å of the H, and a level takes the lower of those in each method unless it says otherwise. That second search mostly began by drawing two metals together as the O between them made way. It had no learned potential, hops or settling, so how fast its form arises is unknown, and charge 0 wasn't started from it. A hop moves an O or H by over 1.5 Å to another site, or changes what an H is bonded to. It keeps any trapped electrons at every minimum and saddle on its way, and in r²SCAN has a barrier back of at least 0.15 eV. Its barrier is r²SCAN's highest saddle over the start, with no zero-point energy or correction for images. Where it has several, those within 0.1 eV of that one were tested too, and some lower ones, as where its prefactor is large. Its rate adds the waiting time over any of them that lengthens the wait by a quarter or more in some method. An untested one may still be the slowest. A rate is along that one way, and counts no time in any minimum but the start. A hop's end may fall further. A single hop may be undone, so these aren't the activation energies of diffusion. Climbing-image nudged elastic bands (NEBs) ran towards the likeliest neighbouring minima. A saddle was sought at each hump, and any that converged was relaxed down both sides, until saddles, or NEBs with no hump, joined the two ends, or a few rounds had run. The lowest hops found are given, with each sort of end in turn. Rates are from harmonic transition-state theory with quantum modes and no thermal expansion, times Skodje and Truhlar's tunnelling factor for a parabolic barrier. A prefactor is one saddle's rate divided by exp(−barrier/kT), so it includes the zero-point energy, which the barrier leaves out. Every method's rate has r²SCAN's prefactor, in which any other mode within 15 cm⁻¹ of zero counts as 15. The modes are the whole cell's, at the lower cutoff. Structures and charges are r²SCAN's. In, Ga and Zn count as bonded to O within 2.65, 2.35 and 2.5 Å, and to H within 2.45, 2.2 and 2.25. A bond to O is broken or made if it passes that by 0.15 Å on both sides. Coordinates are in Å from the O, the vacant site, the H or the middle of two H.", "film's_making": "The film is modelled by 8 cubic, periodic and stoichiometric cells of 180 atoms, with no surface and no hydrogen of their own. A learned potential cooled each from a melt, at 10 K/ps from 1,900 to 700 K, at no pressure. r²SCAN relaxed the cells to zero pressure, though a cube keeps a shear stress of about 1 GPa, and aged them: it put a vacancy (neutral, and +2) or a proton at each O, or a hydride beside each metal atom, relaxed, undid that and relaxed again, and kept any form that was over 0.04 eV lower with no O–O or metal–metal bond. A wider search can still find lower ones. A sputtered or ALD film isn't made so, and its structure may differ.", "known_errors": "At 34 sites r²SCAN's search was repeated with twice the effort and another seed. Of their 50 lowest barriers, 37 stayed within 0.05 eV. The rest moved by a median of 24%, and three several-fold, mostly as the defect began in another form. At the full cutoff and with opposite finite differences, 12 hops' r²SCAN prefactors moved by 0.08 of a decade (root mean square; 20%), but the harmonic approximation itself wasn't tested. Converged again in cells eight times as large, in r²SCAN at the lower cutoff, 61 barriers moved by 0.10 eV (root mean square; 12% of their mean), and most where the defect rearranges the film widely. Nine more had saddles whose filled level lay over r²SCAN's conduction edge or within 0.3 eV of it, and at least four of those ionised. Even with their electrons kept at the defect, the nine fell by 25% on average (17% in HSE06 at those structures), and two by over 75%. At the same structures, 31 r²SCAN barriers differed in VASP by 0.05 eV (root mean square; 6%). Against the RPA at the same structures, 36 barriers of defects with H were on average 12% lower in r²SCAN, and 7 to 8% in HSE06 and DD-PBE0, while HISS's scattered by 12%. For 24 of bare vacancies, the root mean square difference was 5% in HSE06 and DD-PBE0, 10% in r²SCAN and 14% in HISS. ", "lab_check": "We found no measurement of single hops in a film, or of H⁻'s, so only H⁺'s long-range diffusion was tested. For H⁺ in crystalline In₂O₃, HSE06's diffusivity at 450 °C was 6 times the measured one, within our bar of 30 times, but its activation energy was 44% (0.21 eV) too high, which misses our bar of 25%. In amorphous InGaZnO₄, HSE06's diffusivity (a geometric mean of eight cells) was off from four measured ones by a factor of 12 (from the logarithms' root mean square), within the bar of 30, being about 12 times too low at 100 °C and 19 times too high at 400. Its activation energy was 54% (0.44 eV) over the slope through those four, which misses the bar of 25%, and the other methods' were 46 to 68% over. The search was widened after the first comparison, in which HSE06 had a factor of 14 and 61%. The four are from one study, by way of a later paper's figure, of films rich in H whose ratio we took to be 1:1:1, and don't lie on one line: deuterium's slope up to 200 °C is 0.89 eV, and H's from 300 °C is 1.29. In crystalline ZnO, where we set no bar as measured slopes disagree, HSE06's diffusivity at 300 °C was about 85 times two measured ones, which traps may lower. Models of films' anneals and transistors' drift that were built on like calculations have missed their tests against measurements.", "cell": {"atoms": "Ga72 O108", "side_Å": 12.96, "film's_density_g/cm³": 5.26}, "site": "cell 8, site 83, an O that was chosen at random, apart from its cell's others", "charges": [{"charge": "+1", "start": {"hydrogen_is": "a hydroxyl", "hydrogen": [{"nearest_O_Å": 1.006, "next_O_Å": 1.54, "between_those_O_Å": 2.53, "nearest_O's_metals": "Ga at 1.83 Å (4 O), Ga at 1.94 Å (4 O)", "Bader_charge_e": 0.63}]}, "search": "16 relaxations at neighbouring places, 27 NEBs and 29 saddles", "hops": [{"hop": "the proton moves to another O", "saddles_on_the_way": 2, "H_moves_Å": [3.41], "film's_change": {"furthest_move": "O by 0.72 Å", "move_over_0.5_Å": "2 O and 1 Ga", "bonds_broken": "1 Ga–O", "bonds_made": "1 Ga–O"}, "saddle": {"its_unstable_mode_moves_most": "H", "hydrogen": [{"nearest_O_Å": 1.153, "next_O_Å": 1.32, "between_those_O_Å": 2.37, "nearest_O's_metals": "Ga at 1.90 Å (4 O), Ga at 1.97 Å (5 O), Ga at 2.18 Å (5 O)", "Bader_charge_e": 0.63}], "atoms_within_3.5_Å_of_the_moving_H_xyz": "H 0.00 0.00 0.00; O 0.36 0.72 -0.83; O -0.16 -1.25 0.39; Ga 1.50 -0.74 -1.26; Ga -1.34 -1.97 -1.10; Ga -1.50 1.36 -1.78; O -2.24 1.55 -0.01; O 2.74 -0.62 0.15; O -2.18 -0.35 -1.76; Ga 0.10 -2.05 2.01; O 0.39 -1.87 -2.17; Ga 0.99 2.59 -0.84; O 0.27 -0.54 3.14; O 0.10 3.25 0.68; O -2.88 -1.80 0.13; Ga -3.42 0.02 -0.27; O 2.74 2.12 -0.21", "imaginary_wavenumber_cm⁻¹": 804}, "end": {"hydrogen_is": "a hydroxyl", "hydrogen": [{"nearest_O_Å": 0.973, "next_O_Å": 2.15, "between_those_O_Å": 2.72, "nearest_O's_metals": "Ga at 1.93 Å (4 O), Ga at 1.98 Å (5 O), Ga at 2.29 Å (5 O)", "Bader_charge_e": 0.61}]}, "end_over_the_start_eV": {"r²SCAN": 0.23, "HSE06": 0.23, "DD-PBE0": 0.23, "HISS": 0.2, "HSE06, relaxed": 0.23}, "barrier_eV": {"r²SCAN": 0.67, "HSE06": 0.73, "DD-PBE0": 0.79, "HISS": 0.86, "HSE06, relaxed": 0.73}, "barrier's_range_across_methods": {"eV": 0.19, "percent_of_their_mean": 25}, "zero-point_change_eV": -0.17, "rates": {"100 °C": {"prefactor_THz": 16000.0, "log10_of_the_rate_per_second": {"r²SCAN": 7.2, "HSE06": 6.4, "DD-PBE0": 5.5, "HISS": 4.6, "HSE06, relaxed": 6.4}, "range_in_decades": 2.6, "H's_rate_over_D's": 3.8}, "250 °C": {"prefactor_THz": 4700.0, "log10_of_the_rate_per_second": {"r²SCAN": 9.3, "HSE06": 8.7, "DD-PBE0": 8.1, "HISS": 7.4, "HSE06, relaxed": 8.7}, "range_in_decades": 1.8, "H's_rate_over_D's": 2.5}, "400 °C": {"prefactor_THz": 2600.0, "log10_of_the_rate_per_second": {"r²SCAN": 10.4, "HSE06": 10.0, "DD-PBE0": 9.5, "HISS": 9.0, "HSE06, relaxed": 10.0}, "range_in_decades": 1.4, "H's_rate_over_D's": 2.1}}, "notes": ["Its prefactor is unusually large, as the modes are much softer at the saddle. The harmonic rate may be too high, or another of its saddles may limit it."]}, {"hop": "the proton moves to another O", "saddles_on_the_way": 1, "H_moves_Å": [2.23], "film's_change": {"furthest_move": "O by 0.75 Å", "move_over_0.5_Å": "1 O", "bonds_broken": "1 Ga–O", "bonds_made": "3 Ga–O"}, "saddle": {"its_unstable_mode_moves_most": "H", "hydrogen": [{"nearest_O_Å": 1.235, "next_O_Å": 1.24, "between_those_O_Å": 2.47, "nearest_O's_metals": "Ga at 1.97 Å (5 O), Ga at 2.03 Å (5 O), Ga at 2.13 Å (5 O)", "Bader_charge_e": 0.61}], "atoms_within_3.5_Å_of_the_moving_H_xyz": "H 0.00 0.00 0.00; O 1.00 -0.47 0.55; O -0.98 0.34 -0.68; Ga 2.09 -0.41 -1.10; Ga -2.20 -0.99 -0.42; Ga -0.15 0.75 -2.38; O 1.52 1.27 -1.67; O 0.75 -1.09 -2.24; O -1.65 -1.59 1.27; Ga 0.12 -2.09 1.62; Ga 1.84 0.32 2.22; O 0.66 1.76 2.22; Ga -1.08 2.24 1.55; O -2.53 1.07 1.86; O 0.86 -1.13 3.02; O -1.80 -2.33 -1.65; O -1.44 3.11 -0.01", "imaginary_wavenumber_cm⁻¹": 912}, "end": {"hydrogen_is": "a hydroxyl", "hydrogen": [{"nearest_O_Å": 0.969, "next_O_Å": 2.45, "between_those_O_Å": 2.77, "nearest_O's_metals": "Ga at 2.03 Å (5 O), Ga at 2.05 Å (5 O), Ga at 2.30 Å (5 O)", "Bader_charge_e": 0.58}]}, "end_over_the_start_eV": {"r²SCAN": 0.22, "HSE06": 0.38, "DD-PBE0": 0.48, "HISS": 0.65, "HSE06, relaxed": 0.38}, "barrier_eV": {"r²SCAN": 0.76, "HSE06": 0.94, "DD-PBE0": 1.07, "HISS": 1.28, "HSE06, relaxed": 0.93}, "barrier's_range_across_methods": {"eV": 0.52, "percent_of_their_mean": 52}, "zero-point_change_eV": -0.21, "rates": {"100 °C": {"prefactor_THz": 13000.0, "log10_of_the_rate_per_second": {"r²SCAN": 5.9, "HSE06": 3.5, "DD-PBE0": 1.7, "HISS": -1.1, "HSE06, relaxed": 3.5}, "range_in_decades": 7.0, "H's_rate_over_D's": 3.3}, "250 °C": {"prefactor_THz": 3400.0, "log10_of_the_rate_per_second": {"r²SCAN": 8.3, "HSE06": 6.5, "DD-PBE0": 5.2, "HISS": 3.2, "HSE06, relaxed": 6.5}, "range_in_decades": 5.0, "H's_rate_over_D's": 2.4}, "400 °C": {"prefactor_THz": 1800.0, "log10_of_the_rate_per_second": {"r²SCAN": 9.6, "HSE06": 8.2, "DD-PBE0": 7.3, "HISS": 5.7, "HSE06, relaxed": 8.3}, "range_in_decades": 3.9, "H's_rate_over_D's": 2.0}}, "notes": ["Its prefactor is unusually large, as the modes are much softer at the saddle. The harmonic rate may be too high."]}, {"hop": "the proton moves to another O", "saddles_on_the_way": 1, "H_moves_Å": [1.99], "film's_change": {"furthest_move": "O by 0.67 Å", "move_over_0.5_Å": "1 O", "bonds_broken": "1 Ga–O", "bonds_made": "2 Ga–O"}, "saddle": {"its_unstable_mode_moves_most": "O", "hydrogen": [{"nearest_O_Å": 1.024, "next_O_Å": 1.66, "between_those_O_Å": 2.61, "nearest_O's_metals": "Ga at 1.95 Å (4 O), Ga at 2.05 Å (5 O), Ga at 2.16 Å (5 O)", "Bader_charge_e": 0.63}], "moving_O's_metals": "Ga at 1.77 Å (4 O), Ga at 1.83 Å (4 O)", "atoms_within_3.5_Å_of_the_moving_O_xyz": "O 0.00 0.00 0.00; H 1.27 -0.92 -0.56; Ga -0.27 -0.41 1.70; Ga 0.60 1.17 -1.28; O -0.19 0.08 -2.59; O 1.90 -1.21 -1.31; O -1.15 -1.99 -1.41; Ga -1.97 -0.24 -1.90; O 2.32 1.47 -0.55; O -0.14 1.20 2.66; O 1.38 -0.87 2.49; O -1.80 -1.49 1.90; Ga 0.33 -1.80 -2.50; O -3.10 0.13 -0.41; O -0.12 2.77 -1.64", "imaginary_wavenumber_cm⁻¹": 60}, "end": {"hydrogen_is": "a hydroxyl", "hydrogen": [{"nearest_O_Å": 0.976, "next_O_Å": 2.27, "between_those_O_Å": 2.71, "nearest_O's_metals": "Ga at 1.97 Å (5 O), Ga at 2.09 Å (5 O), Ga at 2.16 Å (5 O)", "Bader_charge_e": 0.6}]}, "end_over_the_start_eV": {"r²SCAN": 0.64, "HSE06": 0.78, "DD-PBE0": 0.85, "HISS": 0.99, "HSE06, relaxed": 0.77}, "barrier_eV": {"r²SCAN": 0.83, "HSE06": 0.89, "DD-PBE0": 0.93, "HISS": 1.01}, "barrier's_range_across_methods": {"eV": 0.18, "percent_of_their_mean": 20}, "zero-point_change_eV": -0.06, "rates": {"100 °C": {"prefactor_THz": 51.0, "log10_of_the_rate_per_second": {"r²SCAN": 2.6, "HSE06": 1.6, "DD-PBE0": 1.1, "HISS": 0.1}, "range_in_decades": 2.5, "H's_rate_over_D's": 1.2}, "250 °C": {"prefactor_THz": 37.0, "log10_of_the_rate_per_second": {"r²SCAN": 5.6, "HSE06": 5.0, "DD-PBE0": 4.6, "HISS": 3.9}, "range_in_decades": 1.8, "H's_rate_over_D's": 1.1}, "400 °C": {"prefactor_THz": 32.0, "log10_of_the_rate_per_second": {"r²SCAN": 7.3, "HSE06": 6.8, "DD-PBE0": 6.5, "HISS": 6.0}, "range_in_decades": 1.4, "H's_rate_over_D's": 1.1}}, "notes": ["At the saddle, a run in relaxed HSE06 failed.", "In HISS there is little or no barrier back, so the end wouldn't last."]}]}, {"charge": "−1", "start": {"hydrogen_is": "H on metal", "hydrogen": [{"nearest_O_Å": 2.245, "its_metals": "Ga at 1.51 Å (3 O)", "Bader_charge_e": -0.36}]}, "search": "22 relaxations at neighbouring places, 16 NEBs and 18 saddles", "ionising": "It can give electrons to the conduction band, as it becomes a hydroxyl. In r²SCAN the lowest such way found has its top 1.39 eV over the start. That is only an upper bound, and has no rate, since the band lies well over its true edge at this k-point.", "hops": [{"hop": "H moves among the metals", "saddles_on_the_way": 1, "H_moves_Å": [2.64], "film's_change": {"furthest_move": "O by 1.11 Å", "move_over_0.5_Å": "2 O and 2 Ga", "bonds_broken": "4 Ga–O", "bonds_made": "2 Ga–O"}, "saddle": {"its_unstable_mode_moves_most": "H", "hydrogen": [{"nearest_O_Å": 2.425, "its_metals": "Ga at 2.00 Å (4 O), Ga at 2.00 Å (4 O)", "Bader_charge_e": -0.51}], "atoms_within_3.5_Å_of_the_moving_H_xyz": "H 0.00 0.00 0.00; Ga -0.31 1.17 -1.58; Ga 0.51 -1.69 0.95; O 1.62 1.10 -1.44; O -1.32 -2.02 0.66; O -2.02 0.23 -1.53; O 1.58 -2.04 -0.49; Ga -2.04 -1.55 -0.95; Ga 2.50 -0.51 -1.30; O -0.16 2.87 -0.69; O 0.89 -1.19 2.68; O -1.38 0.07 2.88; Ga 1.75 2.69 -0.41; O 2.38 1.87 1.21; O -2.39 2.03 1.02; O -1.02 -2.24 -2.39; Ga -1.45 1.90 2.55; Ga 0.74 -2.79 -1.97", "imaginary_wavenumber_cm⁻¹": 320}, "end": {"hydrogen_is": "H on metal", "hydrogen": [{"nearest_O_Å": 2.534, "its_metals": "Ga at 1.56 Å (3 O)", "Bader_charge_e": -0.42}]}, "end_over_the_start_eV": {"r²SCAN": 0.31, "HSE06": 0.28, "DD-PBE0": 0.26, "HISS": 0.2}, "barrier_eV": {"r²SCAN": 0.88, "HSE06": 0.85, "DD-PBE0": 0.84, "HISS": 0.85, "HSE06, relaxed": 0.85}, "barrier's_range_across_methods": {"eV": 0.03, "percent_of_their_mean": 4}, "zero-point_change_eV": -0.06, "rates": {"100 °C": {"prefactor_THz": 28.0, "log10_of_the_rate_per_second": {"r²SCAN": 1.6, "HSE06": 2.0, "DD-PBE0": 2.1, "HISS": 2.0, "HSE06, relaxed": 1.9}, "range_in_decades": 0.4, "H's_rate_over_D's": 1.9}, "250 °C": {"prefactor_THz": 17.0, "log10_of_the_rate_per_second": {"r²SCAN": 4.8, "HSE06": 5.1, "DD-PBE0": 5.1, "HISS": 5.1, "HSE06, relaxed": 5.0}, "range_in_decades": 0.3, "H's_rate_over_D's": 1.6}, "400 °C": {"prefactor_THz": 14.0, "log10_of_the_rate_per_second": {"r²SCAN": 6.6, "HSE06": 6.8, "DD-PBE0": 6.8, "HISS": 6.8, "HSE06, relaxed": 6.7}, "range_in_decades": 0.2, "H's_rate_over_D's": 1.4}}, "notes": ["At the end, relaxing in HSE06 led to another structure, with a move of 0.6 Å, so that has no value."]}, {"hop": "from H on metal to a hydroxyl", "saddles_on_the_way": 1, "H_moves_Å": [3.71], "film's_change": {"furthest_move": "Ga by 0.42 Å"}, "saddle": {"its_unstable_mode_moves_most": "H", "hydrogen": [{"nearest_O_Å": 1.549, "its_metals": "Ga at 1.55 Å (3 O)", "Bader_charge_e": -0.06}], "atoms_within_3.5_Å_of_the_moving_H_xyz": "H 0.00 0.00 0.00; O -0.51 1.21 -0.82; Ga 0.11 -0.34 1.51; O -0.71 -1.69 -1.61; Ga -1.50 0.21 -2.08; Ga 0.94 1.55 -1.87; O 0.22 1.37 2.45; O -1.64 -1.22 1.96; O 2.51 1.59 -0.78; O 1.72 -0.70 2.46; O 0.34 0.22 -3.07; O -3.02 0.27 -0.75; Ga 0.85 -1.54 -2.63; Ga -3.03 -0.88 0.64; O 2.48 -1.09 -1.75; Ga -1.23 -3.18 -0.72", "imaginary_wavenumber_cm⁻¹": 740}, "end": {"hydrogen_is": "a hydroxyl", "hydrogen": [{"nearest_O_Å": 0.967, "next_O_Å": 2.33, "between_those_O_Å": 3.12, "nearest_O's_metals": "Ga at 1.94 Å (4 O), Ga at 2.15 Å (6 O)", "Bader_charge_e": 0.57}], "trapped_electrons": {"of_the_highest_filled_level": "Ga with 2 O has 45% (and gains 1.05 e)"}}, "end_over_the_start_eV": {"r²SCAN": 0.48, "HSE06": 0.49, "DD-PBE0": 0.58, "HISS": 0.76, "HSE06, relaxed": 0.48}, "barrier_eV": {"r²SCAN": 1.78, "HSE06": 1.83, "DD-PBE0": 1.91, "HISS": 2.01, "HSE06, relaxed": 1.84}, "barrier's_range_across_methods": {"eV": 0.23, "percent_of_their_mean": 12}, "zero-point_change_eV": -0.09, "rates": {"100 °C": {"prefactor_THz": 1700.0, "log10_of_the_rate_per_second": {"r²SCAN": -8.8, "HSE06": -9.6, "DD-PBE0": -10.6, "HISS": -11.9, "HSE06, relaxed": -9.6}, "range_in_decades": 3.1, "H's_rate_over_D's": 2.1}, "250 °C": {"prefactor_THz": 960.0, "log10_of_the_rate_per_second": {"r²SCAN": -2.1, "HSE06": -2.7, "DD-PBE0": -3.5, "HISS": -4.4, "HSE06, relaxed": -2.7}, "range_in_decades": 2.2, "H's_rate_over_D's": 1.7}, "400 °C": {"prefactor_THz": 750.0, "log10_of_the_rate_per_second": {"r²SCAN": 1.6, "HSE06": 1.1, "DD-PBE0": 0.5, "HISS": -0.2, "HSE06, relaxed": 1.1}, "range_in_decades": 1.7, "H's_rate_over_D's": 1.6}}, "notes": ["At the end, in r²SCAN, the highest filled level lies over the conduction edge or within 0.3 eV of it, so in a larger cell the band may take its electrons."]}]}], "note_on_the_runs": "A run of rough relaxations has up to four, with the time of all and the steps of the longest.", "run_times": ["rough r²SCAN relaxations of a search, in our DFT code, 10 runs (181 atoms): 163 to 518 s each on 8 vCPUs (AMD EPYC).", "rough r²SCAN bands, with their saddles and descents, in our DFT code, 43 runs (181 atoms): 192 to 2,364 s each on 8 vCPUs (AMD EPYC, Intel Xeon).", "r²SCAN saddle search and single point, in our DFT code, 6 runs (181 atoms): 293 to 389 s each on 8 vCPUs (AMD EPYC).", "single points in HSE06, DD-PBE0, HISS, with the search for lower states, in our DFT code, 10 runs (181 atoms): 36 to 122 s each on one H200.", "HSE06 saddle search and single point, in our DFT code, 4 runs (181 atoms): 27 to 34 s each on one H200.", "r²SCAN relaxation and single point, in our DFT code, 5 runs (181 atoms): 167 to 316 s each on 8 vCPUs (AMD EPYC).", "HSE06 relaxation and single point, in our DFT code, 5 runs (181 atoms): 20 to 30 s each on one H200.", "the whole cell's rough r²SCAN force constants, by finite differences, in our DFT code, 7 runs (181 atoms): 164 to 221 s each on one H200.", "the whole cell's rough r²SCAN force constants, by finite differences, in our DFT code (181 atoms): 209 s on one H100.", "single points in r²SCAN, HSE06, DD-PBE0, HISS, with the search for lower states, in our DFT code, 2 runs (181 atoms): 40 to 47 s each on one H100."]}